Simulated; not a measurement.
{"formula": "YSc3(BO3)4", "space_group": "R32", "property": "surface energy and band edges", "of": {"face": "(1 1 -2 3)", "terminations": ["O, with half a plane of B at 0.71 Å, Y at 0.82 Å, O (out of 3 O) at 1.04 Å, O at 1.12 Å, O at 1.54 Å, half a plane of Sc at 2.08 Å, B at 2.18 Å, O at 2.31 Å, 2 O at 2.43 Å, half a plane of O at 2.55 Å and Sc at 2.92 Å beneath it as cut", "half a plane of O, with half a plane of Sc at 0.55 Å, B at 0.65 Å, 2 O at 0.98 Å, 2 O (out of 3 O) at 1.60 Å, half a plane of B at 1.91 Å, Sc at 2.01 Å, 2 O at 2.35 Å, 2 O at 2.50 Å and B at 2.75 Å beneath it as cut"]}, "method": {"name": "r²SCAN on a slab, with HSE06 for the band edges that are marked so", "program": "dft", "known_error": "In our tests on ten faces, ionisation energies were on average 0.4 eV off in HSE06 and 0.8 in r²SCAN, and up to 1.1 and 1.7 too low (MgO), and seven faces' affinities 0.3 and 0.4 eV off on average, and up to 0.9 and 1.2; the surface energy is untested."}, "notes": ["The band edges are the crystal's own, and leave out the face's states in the gap, which either side may hold.", "The cut isn't flat, but goes round some atoms.", "The cut breaks 9.6 Sc–O (2.08 to 2.11 Å) and 3.2 Y–O (2.37 Å) bonds per nm², for the two new faces together.", "The slab's two sides differ, so its energy and stress are their means, and any pair of numbers is in the order of the terminations.", "The slab is bare and stoichiometric. A learned potential (PET-OMat) chose its cut and starting positions, from which r²SCAN relaxed it, with its middle held. A reconstruction may have been missed.", "The remaining notes are on the crystal's structure and ground state.", "The gap in r²SCAN is typically 20 to 30% too narrow, by our tests."], "caution": "Some of these results are doubtful; see the notes after them.", "values": {"mean_surface_energy_J_per_m2": 1.07, "ionisation_energy_eV": [7.14, 7.06], "electron_affinity_eV": [2.01, 1.93], "ionisation_energy_hse06_eV": [8.0, 7.88], "electron_affinity_hse06_eV": [1.43, 1.31], "filled_surface_states_above_valence_top_eV": 0.74, "empty_surface_states_below_conduction_bottom_eV": 0.35, "mean_tensile_surface_stress_averaged_over_directions_N_per_m": 0.9, "outer_atoms_move_out_from_slab_middle_A": [{"O": -0.36}, {"O": -0.02}]}, "structure": {"cell": {"a": 9.745, "c": 7.873}, "sites": [["Y", "3a", 0, 0, 0], ["Sc", "9d", 0.5451, 0, 0], ["B", "3b", 0, 0, 0.5], ["B", "9e", 0.4544, 0, 0.5], ["O", "9e", 0.5948, 0, 0.5], ["O", "9e", 0.8593, 0, 0.5], ["O", "18f", 0.0166, 0.2054, 0.1755]], "relaxed_in": "r²SCAN", "starting_structure": "a calculated one from the Alexandria database", "slab": {"atoms": 160, "thickness_A": 18.5, "surface_cell": {"a": 6.21, "b": 15.11, "gamma": 84.5}}}, "ground_state": {"method": "r²SCAN", "program": "dft", "energy_above_hull_meV_per_atom": 18, "magnetic_order": "none"}, "notes_on_the_results": {"notes": ["The surface stress isn't converged with thickness: a thinner slab gives 1.1 N/m.", "Another cut of this face gives 1.11 J/m², as the mean of its two sides."]}, "run_times": {"this_property": ["The learned potential PET-OMat, first guess at the structure, which DFT may not use (20 atoms): 9 s on 4 vCPUs (AMD EPYC).", "The learned potential PET-OMat, screening and relaxations of candidate slabs, 4 runs: from 3.3 min (at most 128 atoms, 1 face) to 11 min (at most 128 atoms, 12 faces) on 16 vCPUs, summing to 26 min.", "r²SCAN single point, 15 runs (cell with vacuum): from 11 s (60 atoms, 4 k-points) to 2.6 min (160 atoms, 8 k-points) on 16 vCPUs, summing to 13 min.", "r²SCAN single point, 4 runs: from 14 s (20 atoms, 80 k-points) to 19 s (20 atoms, 88 k-points) on 4 vCPUs (AMD EPYC), summing to 67 s.", "r²SCAN relaxation in a fixed cell, 8 runs (cell with vacuum): from 25 s (40 atoms, 9 k-points, 7 steps) to 2.3 min (160 atoms, 6 k-points, 7 steps) on 16 vCPUs, summing to 9.1 min.", "r²SCAN single point with band energies, 4 runs (cell with vacuum): from 41 s (60 atoms, 16 k-points, bands at 20 k-points) to 3.5 min (160 atoms, 8 k-points, bands at 17 k-points) on 16 vCPUs (AMD EPYC), summing to 8.4 min.", "r²SCAN single point with band energies, 2 runs (20 atoms, bands at 1 k-point): 6 s (3×3×3 k-mesh) and 8 s (54 k-points) on 4 vCPUs.", "HSE06 single point with band energies (20 atoms, 3×3×3 k-mesh, bands at 3 k-points): 14 s on 16 vCPUs (AMD EPYC).", "HSE06 single point, 4 runs (cell with vacuum): from 42 s (60 atoms, 4 k-points) to 81 s (100 atoms, 2 k-points) on 16 vCPUs, summing to 4.3 min.", "Together these used 16 vCPU-hours.", "These runs were for 4 cuts of its faces together."]}}